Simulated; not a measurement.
{"formula": "C13H15Cl2NO3Ru", "space_group": "P-1", "property": "effective masses", "method": {"name": "r²SCAN+rVV10 without spin–orbit coupling or phonons, as the bare bands' conductivity masses, averaged over each edge's carriers at 300 K", "program": "The DFT code and BoltzTraP2 26.3.1"}, "notes": ["A carrier's mass is the harmonic mean over directions.", "The distance to the next band is the least at one k-point, among the states within 0.1 eV of the edge.", "A density-of-states mass gives the effective density of states at 300 K, and can lie under the conductivity mass where a band isn't parabolic.", "Values are capped at 50 mₑ. A heavier mass is only rough, and the interpolation's noise can make it far too light.", "Coordinates of k are in the reciprocal axes of the conventional cell.", "The remaining notes are on the crystal's structure and ground state.", "In a crystal of molecules, the gap in r²SCAN+rVV10 was typically 35 to 45% narrower than by G₀W₀ in our tests."], "caution": "Some of these results are doubtful; see the notes after them.", "values": {"electron_mass_mₑ": 9.9, "electron_masses_by_direction_mₑ": {"at 14° from a": 6.1, "at 13° from the normal to the ac plane": 11, "at 3° from the normal to the ab plane": 23}, "electron_density_of_states_mass_mₑ": 6.7, "effective_density_of_conduction_states_at_300_K_per_cm3": 4.3e+20, "conduction_bottom_at": "Γ", "distance_to_the_next_conduction_band_eV": 0.0, "hole_mass_mₑ": 11, "hole_masses_by_direction_mₑ": {"along b": 3.7, "at 9° from the normal to the bc plane": "over 50", "normal to the ab plane": "over 50"}, "hole_density_of_states_mass_mₑ": 9.5, "effective_density_of_valence_states_at_300_K_per_cm3": 7.4e+20, "valence_top_at": "zone-boundary point k = (0.5, 0.5, 0.5)", "distance_to_the_next_valence_band_eV": 0.01}, "structure": {"cell": {"a": 7.943, "b": 8.362, "c": 11.314, "alpha": 84.5, "beta": 80.72, "gamma": 76.08}, "sites": [["N", "2i", 0.2216, 0.0315, 0.1288], ["H", "2i", -0.0226, 0.2078, 0.2876], ["H", "2i", 0.0336, 0.3374, 0.4605], ["H", "2i", 0.0958, 0.1043, 0.7196], ["H", "2i", 0.1197, 0.4958, 0.0444], ["H", "2i", 0.1223, 0.2596, 0.8881], ["H", "2i", 0.1, 0.0867, 0.1063], ["H", "2i", 0.1746, 0.8093, 0.3845], ["H", "2i", 0.2661, 0.6393, 0.8153], ["H", "2i", 0.2526, 0.4783, 0.647], ["H", "2i", 0.3136, 0.0545, 0.059], ["H", "2i", 0.3432, 0.4495, 0.8267], ["H", "2i", 0.381, 0.4117, 0.1471], ["H", "2i", 0.4074, 0.572, 0.3185], ["H", "2i", 0.4177, 0.8766, 0.6203], ["H", "2i", 0.4726, 1.0029, 0.7972], ["Ru", "2i", 0.2327, 0.7707, 0.1254], ["C", "2i", 0.0023, 0.7841, 0.2577], ["C", "2i", 0.0127, 0.3045, 0.8384], ["C", "2i", 0.1233, 0.5564, 0.1241], ["C", "2i", 0.1095, 0.1867, 0.3092], ["C", "2i", 0.141, 0.2588, 0.4066], ["C", "2i", 0.1538, 0.7353, 0.317], ["C", "2i", 0.2498, 0.0953, 0.235], ["C", "2i", 0.2724, 0.5087, 0.1822], ["C", "2i", 0.2875, 0.5987, 0.2792], ["C", "2i", 0.312, 0.2371, 0.4312], ["C", "2i", 0.354, 0.3202, 0.5289], ["C", "2i", 0.4203, 0.0692, 0.2611], ["C", "2i", 0.4505, 0.1394, 0.3589], ["O", "2i", 0.2183, 0.4321, 0.5787], ["O", "2i", 0.2909, 0.5387, 0.7724], ["O", "2i", 0.4989, 0.2897, 0.5599], ["Cl", "2i", 0.1915, 0.8568, 0.9176], ["Cl", "2i", 0.4564, 0.2487, 0.9434]], "relaxed_in": "r²SCAN+rVV10", "starting_structure": "a measured one from the Crystallography Open Database"}, "ground_state": {"method": "r²SCAN+rVV10", "program": "dft", "energy_above_hull_meV_per_atom": 167, "magnetic_order": "none"}, "notes_on_the_results": {"notes": ["Holes, whose edge lies at the zone-boundary point k = (0.5, 0.5, 0.5): 3.70 mₑ along b, 98 at 9° from the normal to the bc plane and 290 normal to the ab plane, with a harmonic mean of 10.6. Their density-of-states mass, with all bands and valleys, is 9.52 mₑ. At the edge's own wavevector, the next band lies 0.06 eV lower. Among the states within 0.1 eV of the edge, that vertical distance falls to about 0.01 eV.", "HSE06 puts the valence top at zone-boundary point k = (0, 0.5, 0.5), so the holes' masses may differ from these.", "The remaining notes are on the crystal's structure and ground state.", "Its volume ends 7% smaller than in the measured structure from which it began. The calculation leaves out thermal and zero-point expansion."], "on_the_method": {"known_error": "We have no test on crystals of molecules or on bands as narrow as its electrons' and holes', whose masses depend strongly on the functional, and whose real carriers often hop as small polarons."}}, "run_times": {"this_property": ["r²SCAN+rVV10 single point with band energies, 4 runs (70 atoms, 18 k-points): from 31 s (bands at 42 k-points) to 4.3 min (bands at 320 k-points) on 16 vCPUs, summing to 8.9 min.", "BoltzTraP2, band interpolation and Boltzmann transport (70 atoms, 10 bands, 292 irreducible k-points): 3 s on 4 vCPUs (AMD EPYC).", "Together these used 2.4 vCPU-hours."]}}